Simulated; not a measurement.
{"material": "P-6m2 ZrTe(10-10) on Pmmn Ag₃Sn(001)", "family": "joints between two conductors", "design": {"substrate": "Ag3Sn", "film": "ZrTe", "fit": 1}, "method": "One abrupt interface between two stoichiometric slabs in vacuum, at 0 K, with the film strained to the substrate. Indices are on the axes of each space group's standard setting. Each crystal was relaxed beforehand in r²SCAN+rVV10 in VASP. The learned potential PET-MAD ranked its faces and endings, and with D3 chose the arrangement, and but for magnetic metals and some other magnets set the film's thinning and inner displacements and each slab's far face, which DFT holds as they are. r²SCAN+rVV10 in our DFT code (PAW, 480 eV, dipole correction) relaxed up to 6 Å on each side of the interface, and the same atoms of each slab alone, for up to three pairs of endings. The values are those of the pair with the highest work of separation less the cost of its two cuts, which is the potential's less what the bare slabs gain in DFT.", "check_against_measurements": {"summary": "The works were compared with published values for 30 pairs. The 6 pairs of solid elements, whose values rest on estimated surface energies, were 0.27 J/m² off (root mean square), but the 24 of a metal on a carbide, nitride or boride, mostly measured as liquid drops and then raised by 28% (the median by which the solid metals' calculated surface energies exceed their liquids' measured surface tensions), were 1.3 J/m² too high on average, and their differences hardly beat predicting none (1.15 against 1.26 J/m²). The work functions of 41 faces, nearly all of elements, were 0.31 eV off, and 0.11 eV too low on average. Works between other compounds, and the distance, are unchecked. About a fifth of the library was added after this comparison: most of its magnets, ordered alloys and semimetals, every crystal of over 24 atoms, and those with Pr, Nd or a noble gas.", "properties": {"work of separation": {"bar": "missed, with an error in a change of 1.18 J/m², against a bar of 0.45 and 1.44 for predicting no change", "least_change_taken_as_resolved": "1.45 J/m²"}, "contact potential": {"bar": "missed, with an error in a change of 0.41 eV, against a bar of 0.30 and 0.82 for predicting no change", "least_change_taken_as_resolved": "0.45 eV"}}}, "warnings": ["Nothing tests how far the two crystals would react in time, or whether this interface could be grown. Other faces, endings or oxygen contents can give very different values."], "substrate": {"formula": "Ag3Sn", "space_group": "Pmmn", "lattice_lengths_A": [4.764, 6.022, 5.165], "face": "(001)", "cells_in_the_ending": 1, "outer_planes_before_relaxing": "AgSn, Ag₂ at 0.9 Å, Ag₂ at 2.6 Å", "on_the_relaxed_bare_face": "each element's outermost atom lies at a depth of 0.0 Å for Sn and 0.2 Å for Ag", "bare_work_function_eV": 4.36}, "film": {"formula": "ZrTe", "space_group": "P-6m2", "lattice_lengths_A": [3.785, 3.785, 3.873], "face": "(10-10)", "cells_in_the_ending": 1, "outer_planes_before_relaxing": "Te, Zr at 1.1 Å", "on_the_relaxed_bare_face": "each element's outermost atom lies at a depth of 0.0 Å for Te and 1.3 Å for Zr", "note": "The lattice lengths are the unstrained crystal's, and the bare levels the strained film's.", "bare_work_function_eV": 4.57}, "fit": "8 cells of ZrTe(10-10) on 4 of Ag₃Sn(001), with [0001] along [110], in 114.7 Å² and 160 atoms; the film is strained by −0.1% and −2.1% in the plane and +1.1% along its normal", "values": {"work_of_separation_J_per_m2": 0.57, "shortest_distance_across_A": 2.82, "contact_potential_eV": 0.21}, "standard_errors": {}, "definitions": {"work_of_separation_J_per_m2": "The energy to part the interface into two relaxed slabs, with the film still strained.", "shortest_distance_across_A": "The shortest distance between an atom of the substrate and one of the film.", "contact_potential_eV": "The film's work function less the substrate's, on the bare faces that join."}, "search": ["the learned potential PET-MAD, with D3's dispersion, relaxed 32 placings, and has a work of separation of 0.71 J/m² for this one", "Ag₃Sn ends, before relaxing and in one cell of its face, in AgSn, Ag₂ at 0.9 Å, Ag₂ at 2.6 Å", "ZrTe ends, before relaxing and in one cell of its face, in Te, Zr at 1.1 Å"], "other_endings": [], "bonding": "shortest distance across 2.82 Å (Te–Ag, the film's atom first); contacts within 1.17 times their covalent radii and 0.7 Å of both atoms' shortest: Te–Ag 2.6 per nm² at 2.82–2.90 Å, Zr–Sn 0.9 per nm² at 3.67 Å", "structure": {"cell_A": [[4.764, 6.022, 0.0], [-9.527, 12.043, 0.0], [0.0, 0.0, 40.32]], "symbols": "Sn Ag Ag Ag Ag Ag Ag Sn Sn Ag Ag Ag Ag Ag Ag Sn Sn Ag Ag Ag Ag Ag Ag Sn Sn Ag Ag Ag Ag Ag Ag Sn Sn Ag Ag Ag Ag Ag Ag Sn Sn Ag Ag Ag Ag Ag Ag Sn Sn Ag Ag Ag Ag Ag Ag Sn Sn Ag Ag Ag Ag Ag Ag Sn Sn Ag Ag Ag Ag Ag Ag Sn Sn Ag Ag Ag Ag Ag Ag Sn Sn Ag Ag Ag Ag Ag Ag Sn Sn Ag Ag Ag Ag Ag Ag Sn Zr Te Zr Te Zr Te Zr Te Zr Te Zr Te Zr Te Zr Te Zr Te Zr Te Zr Te Zr Te Zr Te Zr Te Zr Te Zr Te Zr Te Zr Te Zr Te Zr Te Zr Te Zr Te Zr Te Zr Te Zr Te Zr Te Zr Te Zr Te Zr Te Zr Te Zr Te Zr Te", "substrate_atoms": 96, "positions_from_the_learned_potential_A": [[-2.38, 6.02, 6.51], [-2.38, 9.03, 6.74], [-4.76, 7.49, 7.38], [-4.76, 10.57, 7.39], [-2.38, 7.5, 9.14], [-2.38, 10.57, 9.14], [-0.0, 12.04, 9.94], [-4.76, 9.03, 9.99], [-2.38, 6.02, 11.72], [-2.38, 9.03, 11.74], [-4.76, 7.53, 12.59], [-4.76, 10.54, 12.59], [-2.38, 7.53, 14.27], [-2.38, 10.54, 14.27], [-4.76, 6.02, 15.12], [-4.76, 9.03, 15.15], [-2.38, 5.99, 16.89], [-2.41, 9.0, 16.9], [-4.77, 7.47, 17.68], [-4.79, 10.54, 17.7], [-2.41, 7.47, 19.45], [-2.44, 10.46, 19.45], [-0.04, 11.98, 20.14], [-4.8, 8.97, 20.21], [-2.38, 12.04, 6.51], [-7.14, 9.03, 6.74], [-4.76, 13.52, 7.38], [-4.76, 16.59, 7.39], [-2.38, 13.52, 9.14], [-7.14, 10.57, 9.14], [-4.77, 12.04, 9.94], [-4.76, 15.05, 9.99], [-2.38, 12.04, 11.72], [-2.38, 15.05, 11.74], [-4.76, 13.55, 12.59], [-4.76, 16.56, 12.59], [-2.38, 13.55, 14.27], [-7.15, 10.54, 14.27], [-4.76, 12.04, 15.12], [-4.76, 15.05, 15.15], [-2.38, 12.01, 16.88], [-7.15, 9.04, 16.92], [-4.74, 13.55, 17.7], [-4.77, 16.63, 17.68], [-2.38, 13.53, 19.44], [-7.14, 10.58, 19.45], [-4.76, 12.05, 20.21], [-4.73, 15.13, 20.21], [-7.14, 12.04, 6.51], [-7.14, 15.05, 6.74], [0.0, 1.47, 7.38], [0.0, 4.55, 7.39], [-7.14, 13.52, 9.14], [2.38, 4.54, 9.14], [4.76, 6.02, 9.94], [-0.0, 3.01, 9.99], [-7.15, 12.04, 11.72], [2.38, 3.01, 11.74], [-0.0, 1.5, 12.59], [-0.0, 4.52, 12.59], [-7.15, 13.55, 14.27], [2.38, 4.52, 14.27], [0.0, 0.0, 15.12], [0.0, 3.01, 15.15], [-7.15, 12.09, 16.89], [2.4, 3.06, 16.9], [0.02, 1.59, 17.76], [0.0, 4.52, 17.71], [-7.09, 13.64, 19.45], [2.4, 4.58, 19.45], [0.04, 0.07, 20.14], [0.06, 3.09, 20.4], [2.38, 6.02, 6.51], [-2.38, 3.01, 6.74], [0.0, 7.49, 7.38], [0.0, 10.57, 7.39], [2.38, 7.5, 9.14], [-2.38, 4.54, 9.14], [-0.0, 6.02, 9.94], [-0.0, 9.03, 9.99], [2.38, 6.02, 11.72], [-2.38, 3.01, 11.74], [0.0, 7.53, 12.59], [0.0, 10.54, 12.59], [2.38, 7.53, 14.27], [-2.38, 4.52, 14.27], [0.0, 6.02, 15.12], [-0.0, 9.03, 15.15], [2.38, 6.08, 16.89], [-2.38, 3.02, 16.9], [-0.0, 7.55, 17.73], [-0.02, 10.47, 17.76], [2.4, 7.58, 19.5], [-2.41, 4.48, 19.49], [0.0, 6.02, 20.09], [-0.07, 8.96, 20.42], [1.2, 7.54, 33.81], [0.9, 10.18, 32.95], [2.68, 6.41, 30.74], [-2.38, 3.02, 29.6], [1.2, 7.53, 27.42], [0.89, 10.17, 26.28], [2.68, 6.42, 24.12], [-2.38, 3.03, 22.83], [-1.19, 4.53, 33.81], [-1.48, 7.17, 32.95], [0.3, 3.4, 30.74], [0.0, 6.04, 29.6], [-1.2, 4.54, 27.41], [-1.48, 7.18, 26.27], [0.3, 3.37, 24.06], [0.0, 6.04, 22.88], [-4.16, 6.79, 33.81], [-4.46, 9.42, 32.95], [-2.68, 5.66, 30.74], [-2.97, 8.29, 29.6], [-4.16, 6.78, 27.42], [-4.46, 9.43, 26.32], [-2.67, 5.65, 24.12], [-2.98, 8.29, 22.86], [-1.78, 9.8, 33.81], [-2.08, 12.43, 32.95], [-0.29, 8.67, 30.74], [-0.59, 11.3, 29.6], [-1.79, 9.81, 27.42], [-2.08, 12.44, 26.3], [-0.3, 8.71, 24.06], [-0.6, 11.38, 22.88], [-7.14, 9.05, 33.81], [-7.44, 11.68, 32.95], [-5.65, 7.92, 30.74], [-5.95, 10.55, 29.6], [-7.15, 9.05, 27.42], [-7.44, 11.68, 26.3], [-5.67, 7.97, 24.14], [-5.96, 10.6, 22.87], [-4.76, 12.06, 33.81], [-5.05, 14.69, 32.95], [-3.27, 10.93, 30.74], [-3.57, 13.56, 29.6], [-4.76, 12.06, 27.43], [-5.06, 14.69, 26.32], [-3.27, 10.91, 24.14], [-3.57, 13.53, 22.87], [4.17, 5.29, 33.81], [-0.89, 1.9, 32.95], [-3.87, 16.2, 30.74], [0.6, 0.77, 29.6], [4.16, 5.29, 27.42], [-0.89, 1.91, 26.28], [-3.86, 16.15, 24.14], [-8.93, 12.74, 22.88], [1.79, 2.28, 33.81], [1.5, 4.91, 32.95], [-6.25, 13.19, 30.74], [2.98, 3.78, 29.6], [1.78, 2.27, 27.42], [1.48, 4.9, 26.27], [-6.26, 13.21, 24.14], [2.98, 3.78, 22.86]], "relaxed_positions_A": [[-2.38, 6.02, 6.51], [-2.38, 9.03, 6.74], [-4.76, 7.49, 7.38], [-4.76, 10.57, 7.39], [-2.38, 7.5, 9.14], [-2.38, 10.57, 9.14], [-0.0, 12.04, 9.94], [-4.76, 9.03, 9.99], [-2.38, 6.02, 11.72], [-2.38, 9.03, 11.74], [-4.76, 7.53, 12.59], [-4.76, 10.54, 12.59], [-2.38, 7.53, 14.27], [-2.38, 10.54, 14.27], [-4.76, 6.02, 15.12], [-4.76, 9.03, 15.15], [-2.37, 5.99, 16.9], [-2.38, 9.01, 16.9], [-4.76, 7.49, 17.69], [-4.77, 10.53, 17.72], [-2.41, 7.48, 19.43], [-2.42, 10.46, 19.45], [-0.05, 12.0, 20.19], [-4.77, 8.98, 20.2], [-2.38, 12.04, 6.51], [-7.14, 9.03, 6.74], [-4.76, 13.52, 7.38], [-4.76, 16.59, 7.39], [-2.38, 13.52, 9.14], [-7.14, 10.57, 9.14], [-4.77, 12.04, 9.94], [-4.76, 15.05, 9.99], [-2.38, 12.04, 11.72], [-2.38, 15.05, 11.74], [-4.76, 13.55, 12.59], [-4.76, 16.56, 12.59], [-2.38, 13.55, 14.27], [-7.15, 10.54, 14.27], [-4.76, 12.04, 15.12], [-4.76, 15.05, 15.15], [-2.37, 12.01, 16.94], [-7.15, 9.04, 16.91], [-4.76, 13.56, 17.72], [-4.77, 16.61, 17.69], [-2.39, 13.56, 19.44], [-7.14, 10.53, 19.44], [-4.77, 12.05, 20.21], [-4.76, 15.12, 20.2], [-7.14, 12.04, 6.51], [-7.14, 15.05, 6.74], [0.0, 1.47, 7.38], [0.0, 4.55, 7.39], [-7.14, 13.52, 9.14], [2.38, 4.54, 9.14], [4.76, 6.02, 9.94], [-0.0, 3.01, 9.99], [-7.15, 12.04, 11.72], [2.38, 3.01, 11.74], [0.0, 1.5, 12.59], [0.0, 4.52, 12.59], [-7.15, 13.55, 14.27], [2.38, 4.52, 14.27], [0.0, 0.0, 15.12], [0.0, 3.01, 15.15], [-7.16, 12.08, 16.94], [2.38, 3.03, 16.9], [-0.01, 1.58, 17.82], [-0.01, 4.49, 17.76], [-7.11, 13.63, 19.45], [2.41, 4.57, 19.42], [0.04, 0.05, 20.19], [0.09, 3.1, 20.46], [2.38, 6.02, 6.51], [-2.38, 3.01, 6.74], [0.0, 7.49, 7.38], [0.0, 10.57, 7.39], [2.38, 7.5, 9.14], [-2.38, 4.54, 9.14], [-0.0, 6.02, 9.94], [-0.0, 9.03, 9.99], [2.38, 6.02, 11.72], [-2.38, 3.01, 11.74], [0.0, 7.53, 12.59], [0.0, 10.54, 12.59], [2.38, 7.53, 14.27], [-2.38, 4.52, 14.27], [0.0, 6.02, 15.12], [0.0, 9.03, 15.15], [2.37, 6.06, 16.9], [-2.38, 3.01, 16.92], [0.01, 7.56, 17.77], [0.01, 10.47, 17.81], [2.4, 7.6, 19.5], [-2.4, 4.46, 19.5], [0.0, 6.03, 20.13], [-0.09, 8.96, 20.46], [1.2, 7.55, 33.89], [0.9, 10.18, 33.03], [2.68, 6.41, 30.82], [-2.38, 3.03, 29.68], [1.2, 7.53, 27.47], [0.9, 10.17, 26.34], [2.68, 6.42, 24.18], [-2.38, 3.03, 22.94], [-1.19, 4.54, 33.89], [-1.48, 7.17, 33.03], [0.3, 3.4, 30.82], [0.0, 6.04, 29.68], [-1.19, 4.54, 27.47], [-1.47, 7.18, 26.33], [0.3, 3.37, 24.12], [0.0, 6.04, 22.95], [-4.16, 6.79, 33.89], [-4.46, 9.43, 33.03], [-2.68, 5.66, 30.82], [-2.97, 8.3, 29.68], [-4.15, 6.78, 27.47], [-4.46, 9.43, 26.39], [-2.67, 5.65, 24.18], [-2.98, 8.3, 22.98], [-1.78, 9.8, 33.89], [-2.08, 12.44, 33.03], [-0.29, 8.67, 30.82], [-0.59, 11.31, 29.68], [-1.77, 9.8, 27.48], [-2.08, 12.44, 26.38], [-0.3, 8.7, 24.12], [-0.6, 11.38, 22.97], [-7.14, 9.05, 33.89], [-7.44, 11.68, 33.03], [-5.65, 7.92, 30.82], [-5.95, 10.55, 29.68], [-7.14, 9.05, 27.48], [-7.45, 11.68, 26.38], [-5.66, 7.96, 24.24], [-5.97, 10.59, 22.98], [-4.76, 12.06, 33.89], [-5.06, 14.7, 33.03], [-3.27, 10.93, 30.82], [-3.57, 13.56, 29.68], [-4.76, 12.06, 27.49], [-5.07, 14.69, 26.4], [-3.27, 10.91, 24.23], [-3.55, 13.53, 22.99], [4.17, 5.29, 33.89], [-0.89, 1.9, 33.03], [-3.87, 16.2, 30.82], [0.6, 0.77, 29.68], [4.16, 5.3, 27.47], [-0.89, 1.91, 26.34], [-3.87, 16.16, 24.24], [-8.93, 12.73, 22.97], [1.79, 2.28, 33.89], [1.49, 4.91, 33.03], [-6.25, 13.19, 30.82], [2.98, 3.78, 29.68], [1.78, 2.28, 27.48], [1.48, 4.9, 26.33], [-6.25, 13.2, 24.23], [2.99, 3.78, 22.98]], "largest_force_eV_per_A": 0.021}, "run_times": ["structure search with the learned potential PET-MAD and D3 (160 atoms): 133 s on 16 vCPUs (AMD EPYC).", "r²SCAN+rVV10 relaxation of a slab in our DFT code, 2 runs (64 to 160 atoms): 849 to 8,048 s each on 16 vCPUs (Intel Xeon).", "r²SCAN+rVV10 single point of a slab in our DFT code, 2 runs (64 to 160 atoms): 118 to 4,484 s each on 16 vCPUs (AMD EPYC, Intel Xeon).", "r²SCAN+rVV10 relaxation of a slab in our DFT code (96 atoms): 209 s on 16 vCPUs (Intel Xeon).", "r²SCAN+rVV10 single point of a slab in our DFT code (96 atoms): 139 s on 16 vCPUs (Intel Xeon)."]}